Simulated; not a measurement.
{"formula": "LiI", "space_group": "P6_3/mmc", "property": "refractive index and optical absorption", "method": {"name": "r²SCAN with spin–orbit coupling, by independent particles, with the shift that would give HSE06's gap without the coupling, and without excitons, local fields or phonons", "program": "dft", "known_error": "In our tests it missed 15 measured gaps of compounds of Tl, Pb or Bi by 0.4 eV on average, mostly too low, and eight refractive indices were 4% too high."}, "notes": ["Each transition is smeared by 0.1 eV, which limits how well an onset is placed.", "The onsets rest on HSE06's gap, which is too narrow in such halides, and leave out excitons, which lower a real edge and so take back part of that error. In our tests on five, that gap lay from 1.5 eV under the measured edge of absorption to 0.3 above it.", "The remaining notes are on the crystal's structure and ground state.", "The gap of a halide in r²SCAN+rVV10 is typically 25 to 35% too narrow, by our tests.", "With spin–orbit coupling a gap in r²SCAN+rVV10 is usually too narrow, so it needn't be nearer the real one than the gap without."], "structure": {"cell": {"a": 4.195, "c": 6.93}, "sites": [["Li", "2a", 0, 0, 0], ["I", "2c", "1/3", "2/3", 0.25]], "relaxed_in": "r²SCAN+rVV10", "starting_structure": "a calculated one from the Materials Project"}, "values": {"refractive_index_at_long_wavelengths": 2.03, "electronic_permittivity": 4.13, "refractive_index_at_589_nm": 2.09, "refractive_index_at_589_nm_by_polarisation": {"across c": 2.09, "along c": 2.1}, "birefringence_at_long_wavelengths": 0.002, "birefringence_at_589_nm": 0.003, "abbe_number": 24, "onset_of_direct_absorption_at_1_per_μm_eV": 5.09, "onset_above_band_gap_eV": 0.05, "onset_of_direct_absorption_at_10_per_μm_eV": 5.57, "direct_absorption_at_589_nm_per_μm": 0, "efficiency_of_an_ideal_solar_cell_0.5_μm_thick_by_direct_absorption_percent": 0.0}, "measured": ["Measured on LiI (phase not stated): electronic permittivity 3.8 (from n squared).", "Measured on LiI (Fm-3m): electronic permittivity 3.8 (tabulated).", "Measured on LiI (Fm-3m): electronic permittivity 3.8.", "Measured on LiI (Fm-3m): refractive index 1.955 (at 589 nm, 298 K).", "Measured on LiI (Fm-3m): refractive index 1.955 (at 589.3 nm).", "Measured on LiI (NaCl type, Fm-3m): refractive index 1.955 (at 589 nm, 291 K).", "Measured on LiI (Fm-3m): refractive index 1.906 (long-wavelength limit, n infinity).", "Measured on LiI (Fm-3m): refractive index 1.96 (at 470 nm, Eu-activated).", "Measured on LiI (Fm-3m): refractive index 1.96 (298 K, Eu-activated)."], "ground_state": {"method": "r²SCAN+rVV10", "program": "dft", "energy_above_hull_meV_per_atom": 0, "magnetic_order": "none"}, "notes_on_the_results": {"notes": ["Every transition is moved up by 0.14 eV, which without the coupling would make the least direct gap 5.39 eV, as in HSE06. The coupling narrows r²SCAN's least direct gap by 0.34 eV, to 4.90 eV, which the shift makes 5.05 eV. It narrows r²SCAN's band gap by 0.33 eV, and the same change turns the 5.37 eV in HSE06 into 5.04 eV.", "The polarisations' onsets lie close together: their spread, from where one reaches 1 per μm to where all do, is 0.03 eV.", "Up to 12 eV, the mean ε₂, smoothed by 0.1 eV, has a peak of 11 at 7.1 eV.", "Without the coupling, by the same functional and shift, absorption would reach 1 per μm at 5.40 eV, which is 0.03 eV above its band gap of 5.37 eV; the index at 589 nm would be 2.09; the Abbe number would be 24.4; a film's efficiency would be 0.0%."]}, "run_times": {"this_property": ["r²SCAN single point, 2 runs (4 atoms): 4 s (144 k-points) and 6 s (486 k-points) on 4 vCPUs (AMD EPYC).", "r²SCAN single point with band energies, 2 runs (4 atoms, 144 k-points): 6 s (bands at 22 k-points) and 7 s (bands at 66 k-points) on 4 vCPUs (AMD EPYC).", "HSE06 single point with band energies (4 atoms, 75 k-points, bands at 9 k-points): 8 s on 16 vCPUs (AMD EPYC).", "r²SCAN+SOC single point with band energies (4 atoms, 144 k-points, with a search for the band edges over many further k-points): 6 s on 16 vCPUs (AMD EPYC).", "r²SCAN+SOC single point with independent-particle optics (4 atoms, 196 k-points, 42,336-point k-mesh for the optics, 80 bands): 2.5 min on 16 vCPUs (AMD EPYC).", "r²SCAN single point with independent-particle optics (4 atoms, 196 k-points, 42,336-point k-mesh for the optics, 40 bands): 28 s on 16 vCPUs (AMD EPYC).", "r²SCAN single point with independent-particle optics (4 atoms, 196 k-points, 40 bands, k·p interpolation between the k-points): 18 s on 4 vCPUs (AMD EPYC).", "Together these used 54 vCPU-minutes."]}}